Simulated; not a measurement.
{"series": "Ions by the loss of Br from MMeBr2, in the gas", "what_changes": "the central atom, M", "about": "These values are gathered from the members' own records, and the series may have further members that aren't given here. A pair of members is compared in the methods that have both. The methods disagree on it if two put it in opposite orders, each by more than any stated margin, and it's otherwise too close to tell if one is within that margin. Signs are counted likewise. A percentage is null where the mean size is within the margin. Agreement between methods doesn't show that they're right.", "quantities": [{"quantity": "the threshold at 0 K of dissociative attachment, with the electron on what is lost, in eV", "methods_and_checks": ["A threshold is the least energy that an electron has to bring for the parts at rest, with no barrier or resonance calculated, and a negative one means that the step gives out energy. Single points in PySCF, in a triple-zeta basis with diffuse functions (quadruple zeta for CCSD(T)), on ωB97X-D3(BJ) structures, with a shared spin–orbit shift and, unless the value is vertical, zero-point energy. A member may never have been made. Each ion has the lowest form that any start reached. Other isomers weren't searched for, and may lie lower. Thresholds of attachment aren't checked against measurements."], "members": [{"member": "e⁻ + BMeBr2 → BMeBr + Br⁻", "ωB97M-V": 1.16, "PBE0-D3(BJ)": 1.09, "r²SCAN-D4": 0.96, "B2GP-PLYP-D3(BJ)": 1.1, "CCSD(T)": 1.09}, {"member": "e⁻ + AlMeBr2 → AlMeBr + Br⁻", "ωB97M-V": 1.14, "PBE0-D3(BJ)": 1.01, "r²SCAN-D4": 0.99, "B2GP-PLYP-D3(BJ)": 1.1, "CCSD(T)": 1.11}, {"member": "e⁻ + GaMeBr2 → GaMeBr + Br⁻", "ωB97M-V": 0.46, "PBE0-D3(BJ)": 0.48, "r²SCAN-D4": 0.44, "B2GP-PLYP-D3(BJ)": 0.55, "CCSD(T)": 0.53}, {"member": "e⁻ + InMeBr2 → InMeBr + Br⁻", "ωB97M-V": 0.15, "PBE0-D3(BJ)": 0.13, "r²SCAN-D4": 0.07, "B2GP-PLYP-D3(BJ)": 0.17, "CCSD(T)": 0.16}, {"member": "e⁻ + SiMeBr2 → SiMeBr + Br⁻", "ωB97M-V": -0.75, "PBE0-D3(BJ)": -0.4, "r²SCAN-D4": -0.33, "B2GP-PLYP-D3(BJ)": -0.54, "CCSD(T)": -0.68}, {"member": "e⁻ + GeMeBr2 → GeMeBr + Br⁻", "ωB97M-V": -1.29, "PBE0-D3(BJ)": -1.06, "r²SCAN-D4": -1.02, "B2GP-PLYP-D3(BJ)": -1.15, "CCSD(T)": -1.27}, {"member": "e⁻ + SnMeBr2 → SnMeBr + Br⁻", "ωB97M-V": -1.3, "PBE0-D3(BJ)": -1.15, "r²SCAN-D4": -1.1, "B2GP-PLYP-D3(BJ)": -1.26, "CCSD(T)": -1.33}], "agreement": {"margin": 0.05, "all methods": {"on_each_member's_sign": {"agree": 7, "disagree": 0}, "on_each_pair's_order": {"agree": 19, "disagree": 0, "too_close_to_tell": 2}}, "PBE0-D3(BJ) against ωB97M-V": {"on_each_member's_sign": {"agree": 7, "disagree": 0}, "on_each_pair's_order": {"agree": 19, "disagree": 0, "too_close_to_tell": 2}, "mean_difference": 0.0757, "mean_absolute_difference_as_percent_of_the_mean_size": 15.5, "mean_absolute_difference_in_changes_between_members_as_percent_of_their_mean_size": 16.4}, "r²SCAN-D4 against ωB97M-V": {"on_each_member's_sign": {"agree": 7, "disagree": 0}, "on_each_pair's_order": {"agree": 19, "disagree": 0, "too_close_to_tell": 2}, "mean_difference": 0.0629, "mean_absolute_difference_as_percent_of_the_mean_size": 21.4, "mean_absolute_difference_in_changes_between_members_as_percent_of_their_mean_size": 22.2}, "B2GP-PLYP-D3(BJ) against ωB97M-V": {"on_each_member's_sign": {"agree": 7, "disagree": 0}, "on_each_pair's_order": {"agree": 19, "disagree": 0, "too_close_to_tell": 2}, "mean_difference": 0.0571, "mean_absolute_difference_as_percent_of_the_mean_size": 9.6, "mean_absolute_difference_in_changes_between_members_as_percent_of_their_mean_size": 9.2}, "CCSD(T) against ωB97M-V": {"on_each_member's_sign": {"agree": 7, "disagree": 0}, "on_each_pair's_order": {"agree": 19, "disagree": 0, "too_close_to_tell": 2}, "mean_difference": 0.00571, "mean_absolute_difference_as_percent_of_the_mean_size": 4.8, "mean_absolute_difference_in_changes_between_members_as_percent_of_their_mean_size": 5.0}}}, {"quantity": "the threshold at 0 K of dissociative ionisation, in eV", "methods_and_checks": ["A threshold is the least energy that an electron has to bring for the parts at rest, with no barrier or resonance calculated, and a negative one means that the step gives out energy. Single points in PySCF, in a triple-zeta basis with diffuse functions (quadruple zeta for CCSD(T)), on ωB97X-D3(BJ) structures, with a shared spin–orbit shift and, unless the value is vertical, zero-point energy. A member may never have been made. Each ion has the lowest form that any start reached. Other isomers weren't searched for, and may lie lower. The check that follows covers only the members that are marked as within it. On 16 measured thresholds of dissociative ionisation (of halomethanes, three hydrides and three carbonyls), ωB97M-V is off by a mean of 0.25 eV (2.1%), which passes the limit of 3% that was set beforehand, as do its trends."], "members": [{"member": "e⁻ + BMeBr2 → BMeBr⁺ + Br + 2 e⁻", "ωB97M-V": 10.88, "PBE0-D3(BJ)": 11.04, "r²SCAN-D4": 11.02, "B2GP-PLYP-D3(BJ)": 10.92, "CCSD(T)": 10.99}, {"member": "e⁻ + AlMeBr2 → AlMeBr⁺ + Br + 2 e⁻", "ωB97M-V": 11.1, "PBE0-D3(BJ)": 11.19, "r²SCAN-D4": 11.28, "B2GP-PLYP-D3(BJ)": 11.14, "CCSD(T)": 11.23}, {"member": "e⁻ + GaMeBr2 → GaMeBr⁺ + Br + 2 e⁻", "ωB97M-V": 10.55, "PBE0-D3(BJ)": 10.63, "r²SCAN-D4": 10.74, "B2GP-PLYP-D3(BJ)": 10.6, "CCSD(T)": 10.67}, {"member": "e⁻ + InMeBr2 → InMeBr⁺ + Br + 2 e⁻", "ωB97M-V": 10.2, "PBE0-D3(BJ)": 10.22, "r²SCAN-D4": 10.32, "B2GP-PLYP-D3(BJ)": 10.21, "CCSD(T)": 10.26}, {"member": "e⁻ + SiMeBr2 → SiMeBr⁺ + Br + 2 e⁻", "ωB97M-V": 10.95, "PBE0-D3(BJ)": 11.16, "r²SCAN-D4": 11.19, "B2GP-PLYP-D3(BJ)": 11.05, "CCSD(T)": 11.1}, {"member": "e⁻ + GeMeBr2 → GeMeBr⁺ + Br + 2 e⁻", "ωB97M-V": 10.6, "PBE0-D3(BJ)": 10.74, "r²SCAN-D4": 10.81, "B2GP-PLYP-D3(BJ)": 10.69, "CCSD(T)": 10.71}, {"member": "e⁻ + SnMeBr2 → SnMeBr⁺ + Br + 2 e⁻", "ωB97M-V": 10.37, "PBE0-D3(BJ)": 10.43, "r²SCAN-D4": 10.49, "B2GP-PLYP-D3(BJ)": 10.38, "CCSD(T)": 10.42}], "agreement": {"margin": 0.05, "all methods": {"on_each_member's_sign": {"agree": 7, "disagree": 0}, "on_each_pair's_order": {"agree": 19, "disagree": 0, "too_close_to_tell": 2}}, "PBE0-D3(BJ) against ωB97M-V": {"on_each_member's_sign": {"agree": 7, "disagree": 0}, "on_each_pair's_order": {"agree": 19, "disagree": 0, "too_close_to_tell": 2}, "mean_difference": 0.109, "mean_absolute_difference_as_percent_of_the_mean_size": 1.0, "mean_absolute_difference_in_changes_between_members_as_percent_of_their_mean_size": 19.8}, "r²SCAN-D4 against ωB97M-V": {"on_each_member's_sign": {"agree": 7, "disagree": 0}, "on_each_pair's_order": {"agree": 20, "disagree": 0, "too_close_to_tell": 1}, "mean_difference": 0.171, "mean_absolute_difference_as_percent_of_the_mean_size": 1.6, "mean_absolute_difference_in_changes_between_members_as_percent_of_their_mean_size": 14.1}, "B2GP-PLYP-D3(BJ) against ωB97M-V": {"on_each_member's_sign": {"agree": 7, "disagree": 0}, "on_each_pair's_order": {"agree": 20, "disagree": 0, "too_close_to_tell": 1}, "mean_difference": 0.0486, "mean_absolute_difference_as_percent_of_the_mean_size": 0.5, "mean_absolute_difference_in_changes_between_members_as_percent_of_their_mean_size": 10.5}, "CCSD(T) against ωB97M-V": {"on_each_member's_sign": {"agree": 7, "disagree": 0}, "on_each_pair's_order": {"agree": 20, "disagree": 0, "too_close_to_tell": 1}, "mean_difference": 0.104, "mean_absolute_difference_as_percent_of_the_mean_size": 1.0, "mean_absolute_difference_in_changes_between_members_as_percent_of_their_mean_size": 10.7}}}, {"quantity": "the threshold at 0 K of dissociative attachment, with the electron on what remains, in eV", "methods_and_checks": ["A threshold is the least energy that an electron has to bring for the parts at rest, with no barrier or resonance calculated, and a negative one means that the step gives out energy. Single points in PySCF, in a triple-zeta basis with diffuse functions (quadruple zeta for CCSD(T)), on ωB97X-D3(BJ) structures, with a shared spin–orbit shift and, unless the value is vertical, zero-point energy. A member may never have been made. Each ion has the lowest form that any start reached. Other isomers weren't searched for, and may lie lower. Thresholds of attachment aren't checked against measurements."], "members": [{"member": "e⁻ + BMeBr2 → BMeBr⁻ + Br", "ωB97M-V": 3.52, "PBE0-D3(BJ)": 3.73, "r²SCAN-D4": 3.74, "B2GP-PLYP-D3(BJ)": 3.65, "CCSD(T)": 3.46}, {"member": "e⁻ + AlMeBr2 → AlMeBr⁻ + Br", "ωB97M-V": 2.66, "PBE0-D3(BJ)": 2.75, "r²SCAN-D4": 2.9, "B2GP-PLYP-D3(BJ)": 2.78, "CCSD(T)": 2.67}, {"member": "e⁻ + GaMeBr2 → GaMeBr⁻ + Br", "ωB97M-V": 1.69, "PBE0-D3(BJ)": 1.88, "r²SCAN-D4": 1.93, "B2GP-PLYP-D3(BJ)": 1.86, "CCSD(T)": 1.76}, {"member": "e⁻ + InMeBr2 → InMeBr⁻ + Br", "ωB97M-V": 1.21, "PBE0-D3(BJ)": 1.33, "r²SCAN-D4": 1.36, "B2GP-PLYP-D3(BJ)": 1.25, "CCSD(T)": 1.19}, {"member": "e⁻ + SiMeBr2 → SiMeBr⁻ + Br", "ωB97M-V": 1.6, "PBE0-D3(BJ)": 1.77, "r²SCAN-D4": 1.84, "B2GP-PLYP-D3(BJ)": 1.73, "CCSD(T)": 1.59}, {"member": "e⁻ + GeMeBr2 → GeMeBr⁻ + Br", "ωB97M-V": 0.85, "PBE0-D3(BJ)": 1.04, "r²SCAN-D4": 1.08, "B2GP-PLYP-D3(BJ)": 0.99, "CCSD(T)": 0.85}, {"member": "e⁻ + SnMeBr2 → SnMeBr⁻ + Br", "ωB97M-V": 0.67, "PBE0-D3(BJ)": 0.82, "r²SCAN-D4": 0.87, "B2GP-PLYP-D3(BJ)": 0.74, "CCSD(T)": 0.65}], "agreement": {"margin": 0.05, "all methods": {"on_each_member's_sign": {"agree": 7, "disagree": 0}, "on_each_pair's_order": {"agree": 21, "disagree": 0}}, "PBE0-D3(BJ) against ωB97M-V": {"on_each_member's_sign": {"agree": 7, "disagree": 0}, "on_each_pair's_order": {"agree": 21, "disagree": 0}, "mean_difference": 0.16, "mean_absolute_difference_as_percent_of_the_mean_size": 9.2, "mean_absolute_difference_in_changes_between_members_as_percent_of_their_mean_size": 4.3}, "r²SCAN-D4 against ωB97M-V": {"on_each_member's_sign": {"agree": 7, "disagree": 0}, "on_each_pair's_order": {"agree": 21, "disagree": 0}, "mean_difference": 0.217, "mean_absolute_difference_as_percent_of_the_mean_size": 12.5, "mean_absolute_difference_in_changes_between_members_as_percent_of_their_mean_size": 2.9}, "B2GP-PLYP-D3(BJ) against ωB97M-V": {"on_each_member's_sign": {"agree": 7, "disagree": 0}, "on_each_pair's_order": {"agree": 21, "disagree": 0}, "mean_difference": 0.114, "mean_absolute_difference_as_percent_of_the_mean_size": 6.6, "mean_absolute_difference_in_changes_between_members_as_percent_of_their_mean_size": 4.3}, "CCSD(T) against ωB97M-V": {"on_each_member's_sign": {"agree": 7, "disagree": 0}, "on_each_pair's_order": {"agree": 21, "disagree": 0}, "mean_difference": -0.00429, "mean_absolute_difference_as_percent_of_the_mean_size": 1.6, "mean_absolute_difference_in_changes_between_members_as_percent_of_their_mean_size": 3.7}}}]}